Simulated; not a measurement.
{"molecule": "Co(CO)(NO)", "what": "How carbonyl(nitrosyl)cobalt ionises, takes up an electron and breaks into ions, in the gas", "formula": "CCoNO2", "ligands": {"CO": "carbonyl", "NO": "nitrosyl"}, "about": "Each species is calculated as one molecule in vacuum, in its lowest form found. Molecules are chosen to fill series, and some have never been made.", "series": ["The ions of M(CO)(NO), in the gas", "The ions of Co(CO)ₙ(NO), in the gas", "Ions by the loss of CO from M(CO)(NO), in the gas", "Ions by the loss of CO from Co(CO)ₙ(NO), in the gas", "Ions by the loss of NO from M(CO)(NO), in the gas", "Ions by the loss of NO from Co(CO)ₙ(NO), in the gas"], "method": {"program": "PySCF 2.15.1, with density fitting. Our own code converges most of its orbitals, by direct minimisation, moves the atoms, and does some of its sums in a faster order.", "structures": "Relaxed in ωB97X-D3(BJ) and def2-TZVP (def2-SVP on C and H past 12 atoms), with core potentials beyond Kr, and with diffuse s and p functions for an anion. Differences of its forces gave the harmonic vibrations. Hirshfeld's charges and spins rest on spherical, spin-restricted Hartree–Fock atoms in their ground configurations, with fractional fillings.", "search": "A neutral's shapes, conformers and spins were searched with the learned potential OrbMol-v2, and then with DFT. Each ion was relaxed in its likely spins, first in def2-SVP, from the neutral's structure, from forms that the potential proposed and, with up to 8 atoms, from stretched and bent ones. It's the lowest form that any start reached, even if its bonds changed. Other isomers weren't searched for, and may lie lower.", "energies": "Differences of single points on those structures, with all electrons and scalar relativity (X2C), in x2c-TZVPPall with diffuse s, p and d functions (on H, x2c-TZVPall with a diffuse s). Each electronic state is the lowest found in ωB97X-D3(BJ), and the other methods start from it. Open shells are unrestricted, and so is a singlet where that was found to lower it. The main method is ωB97M-V, whose VV10 term is added after convergence, and B2GP-PLYP is a double hybrid. Each species has the spin that is lowest in ωB97M-V, unless all three other functionals put another lower. PBE0, and r²SCAN more so, tend to spread a hole or an extra electron too widely, which makes such ions too stable. An anion counts only if it holds its electron, in ωB97M-V and at its own structure, since the energy of one that doesn't depends on the basis.", "CCSD(T)": "On BHandHLYP's determinant of the same state, in x2c-QZVPPall with diffuse s to f functions (on H, x2c-TZVPPall with diffuse s and p). The empty orbitals are cut to the natural ones with fillings over about 10⁻⁴, and MP2 adds the rest. The valence is correlated, with the outer core of groups 1 to 12 and the filled d shell of groups 13 and 14. It isn't extrapolated to a complete basis.", "shared_terms": "Every method's value includes the same spin–orbit shift, from two-component X2C with Boettger's screening, in a split-valence basis, with 30% exact and 70% non-collinear Slater exchange, whose spin part is scaled where a transition metal's spin would otherwise change. In tests that scaling itself lowered a state by up to 0.14 eV (2% of an ionisation energy), and which states had it isn't recorded. The shift can also miss much of a degenerate level's lowering, which matters most in small radicals of heavy metals. Adiabatic values and thresholds are for 0 K, with the same unscaled zero-point energies. Vertical ones have none. An affinity is positive where the anion lies below the neutral.", "neutrals_whose_search_was_refined_in_PBE0-D3(BJ)_in_dft": ["CO", "NO"]}, "checks_against_measurements": ["On 24 measured vertical ionisation energies of transition metals' compounds (d⁰ and d¹⁰ halides and oxides, metallocenes and two carbonyls), ωB97M-V is off by a mean of 0.22 eV (2.3%), which passes the limit of 5% that was set beforehand, as do its trends. Its mean signed error is -0.7%, and its largest is 0.64 eV. Its differences between related molecules are 32% off, and 27 of the 30 that are clearly not zero have the right sign. The other methods' mean errors are PBE0-D3(BJ) 3.5% on 24, r²SCAN-D4 4.2% on 24, B2GP-PLYP-D3(BJ) 4.2% on 24, CCSD(T) 1.6% on 16.", "On 23 measured adiabatic ionisation energies of transition metals' compounds (small oxides, carbonyls, Cp compounds and three monofluorides), ωB97M-V is off by a mean of 0.22 eV (2.9%), which passes the limit of 5% that was set beforehand, as do its trends. It had no case like this one, so this counts as unchecked.", "On 36 measured adiabatic electron affinities of transition metals' compounds (mostly oxides and carbonyls, with only two halides), ωB97M-V is off by a mean of 0.20 eV (9.8%), which passes the limit of 12% that was set beforehand, as do its trends. It had no case like this one, so this counts as unchecked.", "On 14 measured vertical detachment energies (two thirds of them of metal halides' closed-shell anions), ωB97M-V is off by a mean of 0.13 eV (2.7%), but that is too few to judge. It gave no value for 1 more. Its mean signed error is -2.0%, and its largest is 0.22 eV. Its differences between related molecules are 17% off, and 5 of the 5 that are clearly not zero have the right sign. The other methods' mean errors are PBE0-D3(BJ) 11.1% on 14, r²SCAN-D4 15.0% on 14, B2GP-PLYP-D3(BJ) 5.4% on 14, CCSD(T) 1.2% on 14.", "On 16 measured thresholds of dissociative ionisation (of halomethanes, three hydrides and three carbonyls), ωB97M-V is off by a mean of 0.25 eV (2.1%), which passes the limit of 3% that was set beforehand, as do its trends. It had no case like this one, so this counts as unchecked.", "Vertical affinities and the other thresholds have no check of their own."], "check_of_the_search": "120 of these molecules, of up to 25 atoms, were drawn at random and calculated again from other starts, with twice the search. Of 63 main-group ones, 59 kept their ionisation energies and adiabatic affinity within 0.05 eV (about 0.5% of an ionisation energy), and in 1 a value changed by over 0.2 eV or only one search found the ion. Of 57 with a transition metal, 54 kept their ionisation energies and adiabatic affinity within 0.05 eV (about 0.5% of an ionisation energy), and in none a value changed by over 0.2 eV or only one search found the ion.", "check_in_a_second_code": "Psi4 1.11 repeated ωB97M-V's single points for 56 small molecules drawn at random, from its own first guess and with no search for the electronic state. Of 99 adiabatic ionisation energies and affinities, 88 agree within 0.02 eV (about 0.2% of an ionisation energy, or 1% of an affinity), and 9 differ by over 0.1 eV. In 8 of those Psi4's total energies are the higher, as they would be if it stopped in a higher state. The median difference is 0.3 meV. ", "doubts": ["Some of these results are doubtful; see the notes after them."], "ionisation": {"vertical_ionisation_energy": {"eV": {"ωB97M-V": 7.53, "PBE0-D3(BJ)": 7.66, "r²SCAN-D4": 7.78, "B2GP-PLYP-D3(BJ)": 7.39, "CCSD(T)": 7.5}, "agreement": "They agree on its sign, and span 0.39 eV (5% of ωB97M-V's).", "of_which_eV": {"spin–orbit": 0.0}}, "adiabatic_ionisation_energy": {"eV": {"ωB97M-V": 7.19, "PBE0-D3(BJ)": 7.45, "r²SCAN-D4": 7.81, "B2GP-PLYP-D3(BJ)": 7.19, "CCSD(T)": 7.46}, "agreement": "They agree on its sign, and span 0.62 eV (9% of ωB97M-V's).", "of_which_eV": {"zero-point": -0.01, "spin–orbit": -0.01}}, "the_ion's_relaxation_from_the_neutral's_structure_in_ωB97M-V_eV": -0.32, "the_orbital_that_is_emptied_in_ωB97M-V": {"percent_on": {"Co 3d": 94, "Co 4s": 4}, "rms_radius_Å": 0.8, "note": "One of the two states is a broken-symmetry singlet, which can make this orbital too local.", "without_that_electron_it_is_a": "doublet"}}, "attachment": {"vertical_electron_affinity": {"eV": {"ωB97M-V": 0.95, "PBE0-D3(BJ)": 1.02, "r²SCAN-D4": 1.18, "B2GP-PLYP-D3(BJ)": 0.76, "CCSD(T)": 1.07}, "agreement": "They agree on its sign, and span 0.42 eV (44% of ωB97M-V's).", "of_which_eV": {"spin–orbit": 0.01}}, "adiabatic_electron_affinity": {"eV": {"ωB97M-V": 1.51, "PBE0-D3(BJ)": 1.53, "r²SCAN-D4": 1.54, "B2GP-PLYP-D3(BJ)": 1.33, "CCSD(T)": 1.54}, "agreement": "They agree on its sign, and span 0.21 eV (14% of ωB97M-V's).", "of_which_eV": {"zero-point": 0.02, "spin–orbit": 0.01}}, "anion's_vertical_detachment_energy": {"eV": {"ωB97M-V": 1.96, "PBE0-D3(BJ)": 2.01, "r²SCAN-D4": 2.06, "B2GP-PLYP-D3(BJ)": 2.25, "CCSD(T)": 2.17}, "agreement": "They agree on its sign, and span 0.29 eV (15% of ωB97M-V's).", "of_which_eV": {"spin–orbit": -0.02}}, "the_ion's_relaxation_from_the_neutral's_structure_in_ωB97M-V_eV": -0.54, "the_extra_electron's_orbital_in_the_relaxed_anion_in_ωB97M-V": {"percent_on": {"Co 3d": 35, "C 2p": 23, "O 2p": 19, "N 2p": 17, "beyond the free atoms' filled and partly filled shells": 5}, "rms_radius_Å": 1.9, "note": "One of the two states is a broken-symmetry singlet, which can make this orbital too local.", "without_that_electron_it_is_a": "singlet"}}, "breaking": {"a_threshold_is": "The least energy that an electron has to bring, for two parts at rest in their lowest forms. An ion can appear later than that, since no barrier or rate of breaking is calculated, and attachment happens only at the molecule's resonances, which aren't calculated either. A negative threshold means that the step gives out energy. To break a bond into neutrals or an ion pair, an electron usually has to excite the molecule first, which can take several eV more than the energy given. Only the breaks that are listed were calculated, and another, such as one within a ligand or the loss of H2 or HX, may need less.", "breaks": [{"parts": [{"species": "Co(NO)", "name": "nitrosylcobalt", "spins": {"Co(NO)": "singlet", "Co(NO)⁺": "doublet", "Co(NO)⁻": "doublet"}, "in_ωB97M-V_eV": {"adiabatic ionisation energy": 7.1, "adiabatic electron affinity": 1.32}}, {"species": "CO", "name": "carbon monoxide", "spins": {"CO": "singlet", "CO⁺": "doublet"}, "in_ωB97M-V_eV": {"adiabatic ionisation energy": 14.21}, "notes": ["No form of CO⁻ was found that holds its electron and lies less than 1 eV above CO, in ωB97X-D3(BJ) and without zero-point energy."]}], "thresholds": [{"bond dissociation energy at 0 K": "Co(CO)(NO) → Co(NO) + CO", "eV": {"ωB97M-V": 1.64, "PBE0-D3(BJ)": 1.96, "r²SCAN-D4": 2.41, "B2GP-PLYP-D3(BJ)": 2.44, "CCSD(T)": 2.12}, "agreement": "They agree on its sign, and span 0.80 eV (49% of ωB97M-V's).", "of_which_eV": {"zero-point": -0.11}}, {"dissociative ionisation": "e⁻ + Co(CO)(NO) → Co(NO)⁺ + CO + 2 e⁻", "eV": {"ωB97M-V": 8.73, "PBE0-D3(BJ)": 9.17, "r²SCAN-D4": 9.71, "B2GP-PLYP-D3(BJ)": 8.94, "CCSD(T)": 9.09}, "agreement": "They agree on its sign, and span 0.98 eV (11% of ωB97M-V's).", "of_which_eV": {"zero-point": -0.08, "spin–orbit": -0.01}, "dissociation_energy_of_Co(CO)(NO)⁺_into_these_in_ωB97M-V_eV": 1.54}, {"dissociative ionisation": "e⁻ + Co(CO)(NO) → Co(NO) + CO⁺ + 2 e⁻", "eV": {"ωB97M-V": 15.85, "PBE0-D3(BJ)": 15.93, "r²SCAN-D4": 16.24, "B2GP-PLYP-D3(BJ)": 16.47, "CCSD(T)": 16.12}, "agreement": "They agree on its sign, and span 0.62 eV (4% of ωB97M-V's).", "of_which_eV": {"zero-point": -0.1}, "dissociation_energy_of_Co(CO)(NO)⁺_into_these_in_ωB97M-V_eV": 8.65}, {"dissociative attachment": "e⁻ + Co(CO)(NO) → Co(NO)⁻ + CO", "eV": {"ωB97M-V": 0.31, "PBE0-D3(BJ)": 0.6, "r²SCAN-D4": 1.09, "B2GP-PLYP-D3(BJ)": 0.94, "CCSD(T)": 0.72}, "agreement": "They agree on its sign, and span 0.78 eV (252% of ωB97M-V's).", "of_which_eV": {"zero-point": -0.12, "spin–orbit": -0.01}, "dissociation_energy_of_Co(CO)(NO)⁻_into_these_in_ωB97M-V_eV": 1.81}, {"ion pair": "e⁻ + Co(CO)(NO) → Co(NO)⁻ + CO⁺ + e⁻", "eV": {"ωB97M-V": 14.52, "PBE0-D3(BJ)": 14.58, "r²SCAN-D4": 14.92, "B2GP-PLYP-D3(BJ)": 14.97, "CCSD(T)": 14.72}, "agreement": "They agree on its sign, and span 0.45 eV (3% of ωB97M-V's).", "of_which_eV": {"zero-point": -0.12, "spin–orbit": -0.01}}]}, {"parts": [{"species": "Co(CO)", "name": "carbonylcobalt", "spins": {"Co(CO)": "doublet", "Co(CO)⁺": "triplet", "Co(CO)⁻": "triplet"}, "in_ωB97M-V_eV": {"adiabatic ionisation energy": 6.61, "adiabatic electron affinity": 0.61}}, {"species": "NO", "name": "nitric oxide", "spins": {"NO": "doublet", "NO⁺": "singlet", "NO⁻": "triplet"}, "in_ωB97M-V_eV": {"adiabatic ionisation energy": 9.35, "adiabatic electron affinity": 0.11}}], "thresholds": [{"bond dissociation energy at 0 K": "Co(CO)(NO) → Co(CO) + NO", "eV": {"ωB97M-V": 1.89, "PBE0-D3(BJ)": 2.17, "r²SCAN-D4": 2.6, "B2GP-PLYP-D3(BJ)": 1.92, "CCSD(T)": 2.07}, "agreement": "They agree on its sign, and span 0.71 eV (38% of ωB97M-V's).", "of_which_eV": {"zero-point": -0.07, "spin–orbit": -0.01}}, {"dissociative ionisation": "e⁻ + Co(CO)(NO) → Co(CO)⁺ + NO + 2 e⁻", "eV": {"ωB97M-V": 8.5, "PBE0-D3(BJ)": 8.96, "r²SCAN-D4": 9.88, "B2GP-PLYP-D3(BJ)": 8.57, "CCSD(T)": 9.01}, "agreement": "They agree on its sign, and span 1.38 eV (16% of ωB97M-V's).", "of_which_eV": {"zero-point": -0.07, "spin–orbit": -0.01}, "dissociation_energy_of_Co(CO)(NO)⁺_into_these_in_ωB97M-V_eV": 1.31}, {"dissociative ionisation": "e⁻ + Co(CO)(NO) → Co(CO) + NO⁺ + 2 e⁻", "eV": {"ωB97M-V": 11.24, "PBE0-D3(BJ)": 11.74, "r²SCAN-D4": 12.19, "B2GP-PLYP-D3(BJ)": 11.26, "CCSD(T)": 11.27}, "agreement": "They agree on its sign, and span 0.95 eV (8% of ωB97M-V's).", "of_which_eV": {"zero-point": -0.03, "spin–orbit": -0.01}, "dissociation_energy_of_Co(CO)(NO)⁺_into_these_in_ωB97M-V_eV": 4.04}, {"dissociative attachment": "e⁻ + Co(CO)(NO) → Co(CO)⁻ + NO", "eV": {"ωB97M-V": 1.28, "PBE0-D3(BJ)": 1.37, "r²SCAN-D4": 1.6, "B2GP-PLYP-D3(BJ)": 1.12, "CCSD(T)": 1.1}, "agreement": "They agree on its sign, and span 0.50 eV (39% of ωB97M-V's).", "of_which_eV": {"zero-point": -0.08, "spin–orbit": -0.01}, "dissociation_energy_of_Co(CO)(NO)⁻_into_these_in_ωB97M-V_eV": 2.78}, {"dissociative attachment": "e⁻ + Co(CO)(NO) → Co(CO) + NO⁻", "eV": {"ωB97M-V": 1.78, "PBE0-D3(BJ)": 1.97, "r²SCAN-D4": 2.31, "B2GP-PLYP-D3(BJ)": 1.86, "CCSD(T)": 2.06}, "agreement": "They agree on its sign, and span 0.53 eV (30% of ωB97M-V's).", "of_which_eV": {"zero-point": -0.1, "spin–orbit": -0.01}, "dissociation_energy_of_Co(CO)(NO)⁻_into_these_in_ωB97M-V_eV": 3.29}, {"ion pair": "e⁻ + Co(CO)(NO) → Co(CO)⁺ + NO⁻ + e⁻", "eV": {"ωB97M-V": 8.4, "PBE0-D3(BJ)": 8.76, "r²SCAN-D4": 9.58, "B2GP-PLYP-D3(BJ)": 8.51, "CCSD(T)": 9.0}, "agreement": "They agree on its sign, and span 1.18 eV (14% of ωB97M-V's).", "of_which_eV": {"zero-point": -0.1, "spin–orbit": -0.01}}]}], "notes": ["In ωB97M-V the lowest dissociative ionisation here is e⁻ + Co(CO)(NO) → Co(CO)⁺ + NO + 2 e⁻, at 8.50 eV. Another is lower in r²SCAN-D4.", "In ωB97M-V the lowest dissociative attachment here is e⁻ + Co(CO)(NO) → Co(NO)⁻ + CO, at 0.31 eV. It's the lowest in the other methods too."]}, "structures": [{"species": "Co(CO)(NO)", "spin": "singlet", "⟨S²⟩_in_ωB97M-V": 1.46, "starts_relaxed": {"by the learned potential": 32, "by DFT": 5}, "in_ωB97X-D3(BJ)": {"parts": [{"part": "Co", "count": 1, "Hirshfeld_charge_e": 0.22, "Hirshfeld_spin": -1.48}, {"part": "CO", "count": 1, "distances_Å": {"Co–C": 1.799}, "Hirshfeld_charge_e": -0.01, "Hirshfeld_spin": 0.11}, {"part": "NO", "count": 1, "distances_Å": {"Co–N": 1.72}, "Hirshfeld_charge_e": -0.21, "Hirshfeld_spin": 1.36}], "angles_degrees": {"C–Co–N": [134]}, "zero_point_energy_eV": 0.396, "harmonic_wavenumbers_cm⁻¹": "57 240 278 354 436 487 527 1852 2156", "atoms_Å": "Co 0.000 0.000 0.000; C -0.697 -1.656 -0.095; O -1.044 -2.738 -0.065; N 1.301 0.706 0.876; O 2.212 1.077 1.526"}}, {"species": "Co(CO)(NO)⁺", "spin": "doublet", "⟨S²⟩_in_ωB97M-V": 1.59, "spins_relaxed": ["doublet", "quartet"], "electronic_energies_of_other_low_spins_over_this_one_eV": {"quartet": {"ωB97M-V": 0.15, "PBE0-D3(BJ)": 0.16, "r²SCAN-D4": 0.39, "B2GP-PLYP-D3(BJ)": 0.09}}, "starts_relaxed": {"by the learned potential": 32, "by DFT": 13}, "in_ωB97X-D3(BJ)": {"parts": [{"part": "Co", "count": 1, "Hirshfeld_charge_e": 0.51, "Hirshfeld_spin": 1.87}, {"part": "CO", "count": 1, "distances_Å": {"Co–C": 1.954}, "Hirshfeld_charge_e": 0.25, "Hirshfeld_spin": 0.0}, {"part": "NO", "count": 1, "distances_Å": {"Co–N": 1.803}, "Hirshfeld_charge_e": 0.24, "Hirshfeld_spin": -0.87}], "angles_degrees": {"C–Co–N": [151]}, "zero_point_energy_eV": 0.385, "harmonic_wavenumbers_cm⁻¹": "28 202 226 301 319 348 392 2081 2320", "atoms_Å": "Co 0.000 0.000 0.000; C -0.927 -1.696 -0.289; O -1.437 -2.678 -0.433; N 1.323 0.969 0.750; O 2.105 1.677 1.151"}}, {"species": "Co(CO)(NO)⁻", "spin": "doublet", "⟨S²⟩_in_ωB97M-V": 2.07, "starts_relaxed": {"by the learned potential": 16, "by DFT": 6}, "in_ωB97X-D3(BJ)": {"parts": [{"part": "Co", "count": 1, "Hirshfeld_charge_e": -0.14, "Hirshfeld_spin": -1.17}, {"part": "CO", "count": 1, "distances_Å": {"Co–C": 1.71}, "Hirshfeld_charge_e": -0.4, "Hirshfeld_spin": 0.56}, {"part": "NO", "count": 1, "distances_Å": {"Co–N": 1.794}, "Hirshfeld_charge_e": -0.46, "Hirshfeld_spin": 1.62}], "angles_degrees": {"C–Co–N": [180]}, "zero_point_energy_eV": 0.379, "harmonic_wavenumbers_cm⁻¹": "64 69 217 220 402 463 465 574 1714 1931", "atoms_Å": "Co 0.000 0.000 0.000; C -1.065 -1.225 -0.536; O -1.798 -2.067 -0.905; N 1.118 1.286 0.562; O 1.874 2.154 0.942"}}], "notes_on_the_results": {"doubts": ["ωB97M-V is 0.61 eV from CCSD(T) for e⁻ + Co(CO)(NO) → Co(CO)⁺ + NO⁻ + e⁻ (and over 0.35 eV for 4 more thresholds), so the main value is unsure.", "CCSD(T) is unsure, since its triples move it by 0.78 eV for e⁻ + Co(CO)(NO) → Co(CO)⁺ + NO + 2 e⁻ (and over 0.6 eV for 3 more thresholds).", "In ωB97M-V, Co(CO)(NO) is a mixture of spins (⟨S²⟩ is 1.46, against 0.00 for a pure singlet), and no energy is corrected for that.", "In ωB97M-V, Co(CO)(NO)⁺ is a mixture of spins (⟨S²⟩ is 1.59, against 0.75 for a pure doublet), and no energy is corrected for that.", "In ωB97M-V, Co(CO)(NO)⁻ is a mixture of spins (⟨S²⟩ is 2.07, against 0.75 for a pure doublet), and no energy is corrected for that.", "The methods disagree on the spin of Co(NO): the triplet is lower in r²SCAN-D4 and B2GP-PLYP-D3(BJ), by up to 0.36 eV. The relaxed Co(NO) is taken as the singlet in every method.", "In ωB97M-V, Co(NO) is a mixture of spins (⟨S²⟩ is 1.95, against 0.00 for a pure singlet), and no energy is corrected for that.", "The run of Co(NO) with spin–orbit coupling didn't converge in its own spin, so its values lack that shift.", "In ωB97M-V, Co(NO)⁺ is a mixture of spins (⟨S²⟩ is 1.56, against 0.75 for a pure doublet), and no energy is corrected for that.", "In ωB97M-V, Co(NO)⁻ is a mixture of spins (⟨S²⟩ is 2.39, against 0.75 for a pure doublet), and no energy is corrected for that.", "In ωB97M-V, Co(CO) is a mixture of spins (⟨S²⟩ is 0.99, against 0.75 for a pure doublet), and no energy is corrected for that.", "In ωB97M-V, Co(CO)⁻ is a mixture of spins (⟨S²⟩ is 2.25, against 2.00 for a pure triplet), and no energy is corrected for that.", "In ωB97M-V, Co(CO)(NO)⁺ at the neutral's structure is a mixture of spins (⟨S²⟩ is 1.51, against 0.75 for a pure doublet), and no energy is corrected for that.", "In ωB97M-V, Co(CO)(NO)⁻ at the neutral's structure is a mixture of spins (⟨S²⟩ is 2.01, against 0.75 for a pure doublet), and no energy is corrected for that.", "In ωB97M-V, Co(CO)(NO) at the anion's structure is a mixture of spins (⟨S²⟩ is 1.64, against 0.00 for a pure singlet), and no energy is corrected for that."]}, "run_times": ["search over shapes, conformers and spins, with the learned potential OrbMol-v2, 3 runs (3 to 5 atoms): 10 to 18 s each on 4 vCPUs (AMD EPYC).", "ωB97X-D3(BJ) relaxations of a neutral species, with its vibrations, and its single points in four functionals and with spin–orbit coupling, and its ions at that structure, its Hartree–Fock orbitals and its dipole in small fields, in PySCF, 5 runs (2 to 5 atoms): 21 to 884 s each on 4 vCPUs (AMD EPYC).", "CCSD(T) in a quadruple-zeta basis, in PySCF, 6 runs (5 atoms): 634 to 1,088 s each on 16 vCPUs (AMD EPYC, Intel Xeon).", "search over the ions' shapes, conformers and spins, with the learned potential OrbMol-v2, 3 runs (3 to 5 atoms): 14 to 32 s each on 4 vCPUs (AMD EPYC).", "ωB97X-D3(BJ) relaxations of a cation, with its vibrations, and its single points in four functionals and with spin–orbit coupling, in PySCF, 5 runs (2 to 5 atoms): 20 to 1,340 s each on 4 vCPUs (AMD EPYC).", "ωB97X-D3(BJ) relaxations of an anion, with its vibrations, and its single points in four functionals and with spin–orbit coupling, in PySCF, 4 runs (2 to 5 atoms): 55 to 1,011 s each on 4 vCPUs (AMD EPYC).", "CCSD(T) in a quadruple-zeta basis, in PySCF, 12 runs (3 atoms): 70 to 336 s each on 8 vCPUs (AMD EPYC).", "CCSD(T) in a quadruple-zeta basis, in PySCF, 5 runs (2 atoms): 7 to 22 s each on 4 vCPUs (AMD EPYC).", "ωB97X-D3(BJ) relaxations of an anion, in PySCF (2 atoms): 14 s on 4 vCPUs (AMD EPYC).", "a repeat of two charges' ωB97M-V single points, for the orbital between them, in PySCF, 3 runs (5 atoms): 133 to 190 s each on 4 vCPUs (Intel Xeon)."]}